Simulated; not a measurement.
{"formula": "ScTi2N3", "space_group": "Immm", "property": "dilute substitutional solute", "of": {"solute": "Mn"}, "method": {"name": "r²SCAN supercell, relaxed in a fixed cell and corrected for its strain", "program": "dft", "known_error": "In pure non-magnetic metals, plain r²SCAN missed 22 measured heats of solution by 0.13 eV on average and up to 0.5, 32 changes of volume by 0.6 Å³ and up to 3.8, with transition metals' the worst, and 18 bindings with a vacancy by 0.07 eV and up to 0.2, and all three heats at saturation were 0.3 to 0.7 eV too high; no compound was checked."}, "notes": ["One atom of Mn took the place of one of Sc or Ti or N in a supercell of 96 atoms that repeats every 10.6 Å, and the atoms were relaxed in the fixed cell. Each of four unlike sites was calculated.", "An element's sites are numbered in the order in which the structure lists them."], "structure": {"cell": {"a": 3.044, "b": 4.321, "c": 9.139}, "sites": [["Sc", "2a", 0, 0, 0], ["Ti", "4i", 0, 0, 0.3344], ["N", "2d", 0.5, 0, 0.5], ["N", "4j", 0.5, 0, 0.1728]], "relaxed_in": "r²SCAN", "starting_structure": "a calculated one from the Alexandria database"}, "values": {"replaces": "Sc", "heat_of_solution_from_its_element_eV": 0.01, "chemical_potential_of_the_replaced_atom_for_that_heat_from_its_element_eV": -3.35, "heat_of_solution_at_saturation_eV": 0.3, "change_of_volume_Å3_per_solute_atom": -1.7, "solute_moment_μB": 3.8}, "ground_state": {"method": "r²SCAN", "program": "dft", "energy_above_hull_meV_per_atom": 18, "magnetic_order": "none"}, "notes_on_the_results": {"notes": ["Its heat of solution on Sc is 0.01 eV, counted from antiferromagnetic δ-Mn (space group Im-3m, lower in r²SCAN than its usual form). That is for the growth of the host that favours the solute most, with a chemical potential, counted from the element at 0 K, of −3.35 eV for Sc, in equilibrium with N₂ gas at 1000 K and 1 bar, solid TiN from the Materials Project and solid ScTiN₂ from Alexandria. The heat would be 0.02 eV on Ti, 5.16 eV on N2 and 6.25 eV on N1, in the growth that favours each. So those differences needn't be site preferences. The Mn prefers the site of Sc to that of Ti by 0.01 eV where the host is grown poorest in Sc or Ti or N. At saturation the heat on Sc is 0.30 eV, with chemical potentials, counted from the elements at 0 K, of −0.29 eV for Mn and −3.35 eV for Sc, in equilibrium with N₂ gas at 1000 K and 1 bar, solid TiN from the Materials Project, solid ScTiN₂ from Alexandria and solid Mn₃N₂ from the Materials Project. That heat depends on how stable solid ScTiN₂ really is, for which only a predicted structure was used. The higher the heat at saturation, the less dissolves.", "With the Mn on Sc, relaxing moves the nearest atoms: 6 N by 0.01 Å outwards on average. The Mn stays on the site, and as nearest neighbours has 6 N at 2.15 to 2.21 Å. By the cell's stress and the host's bulk modulus, each atom of Mn would shrink the crystal by 1.7 Å³, or 17% of a mean atom's volume. The Mn has a moment of 3.78 μB. A real solute's may fluctuate or be screened, which this calculation can't show, and its size and heat depend on it. The cell has a net moment of 4.41 μB, along the solute's.", "On Ti the Mn would change the volume by +1.9 Å³, has a moment of 3.82 μB, and has 6 N at 2.16 to 2.24 Å. On N2 it would change the volume by +10.9 Å³, ends 0.97 Å off the site, has next to no moment, and has 3 Ti at 2.09 to 2.13 Å and 3 N at 2.23 Å. On N1 it would change the volume by +10.3 Å³, has next to no moment, and has 4 Ti at 2.21 Å and 2 Sc at 2.27 Å.", "No site between the atoms was calculated. Each cell was relaxed again after the Mn had been pushed 0.3 Å off its place, so that no symmetry could hold it. That lowered the cell's energy by 0.37 eV for the lone Mn on N2, and the results above are for that form. A lower form may still have been missed. Zero-point motion and the entropy of vibrations are left out."]}, "run_times": {"this_property": ["Choice of a supercell: 3 s on 16 vCPUs (AMD EPYC).", "r²SCAN single point (6 atoms, 3,072 k-points): 61 s on 4 vCPUs (Intel Xeon 6975P-C).", "r²SCAN single point, 12 runs: from 16 s (6 atoms, 3,072 k-points) to 15 min (96 atoms, 192 k-points) on 16 vCPUs, summing to 44 min.", "r²SCAN relaxation in a fixed cell, 21 runs (96 atoms, 3×3×3 k-mesh): from 22 s (4 steps) to 15 min (spin-polarised, 9 steps) on 16 vCPUs, summing to 72 min.", "Together these used 31 vCPU-hours.", "Its runs, timed or not, include those on the perfect crystal, but not any shared ones behind its elements' energies and its competing phases."]}}